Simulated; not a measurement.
{"formula": "Sr2MnReO6", "space_group": "P2_1/c", "property": "surface energy and work function", "of": {"face": "(0 0 1)", "termination": "half a plane of Sr2O2, with 2 O at 1.75 Å, MnRe at 1.95 Å, 2 O at 2.16 Å, Sr2O2 at 3.94 Å and 2 O at 5.72 Å beneath it as cut"}, "method": {"name": "r²SCAN on a slab", "program": "dft", "known_error": "In our r²SCAN tests on four faces of Fe and Ni, work functions were 0.25 to 1.0 eV too low, and Fe's mean surface energy matched measurement; other magnets' are untested."}, "notes": ["The slab was started in the crystal's magnetic order, and no other was tried at the face.", "The surface stress is rough: in our test on one face of a metal, it went from 0.8 to 1.9 N/m with the mesh and the thickness.", "The moments are sizes, for each element's outermost atoms, however deep those lie. Each is within a sphere whose radius is about 0.4 of its atom's shortest bond, so a change in that bond at the face changes the value by that alone.", "The cut leaves half of one plane on each side, and a face that ends in a whole plane can have very different values.", "The slab's atoms weren't shaken in DFT, so any distortion that orders the orbitals at the face may have been missed. In our tests with a U on six faces whose ions have a choice of orbitals, shaking lowered two surface energies, by 12 and 23%.", "The slab is bare and stoichiometric. A learned potential (PET-OMat) chose its cut and starting positions, from which r²SCAN relaxed it. A reconstruction may have been missed, and no other thickness was tried.", "The values leave out spin–orbit coupling.", "The remaining notes are on the crystal's structure and ground state.", "Without a U, r²SCAN can turn an insulating oxide or halide with moments into a metal.", "The magnetic orders were compared without spin–orbit coupling, which is strong on Re, and can change which is lowest.", "r²SCAN can give a metal moments that are too large, or that the real one lacks, and can choose the wrong order."], "caution": "Some of these results are doubtful; see the notes after them.", "structure": {"cell": {"a": 5.625, "b": 5.622, "c": 9.708, "beta": 125.12}, "sites": [["Sr", "4e", 0.2521, 0.0212, 0.751], ["Mn", "2a", 0, 0, 0], ["Re", "2d", 0.5, 0, 0.5], ["O", "4e", 0.2076, 0.0072, 0.258], ["O", "4e", 0.2622, 0.705, 0.0249], ["O", "4e", 0.3149, 0.2275, 0.0271]], "relaxed_in": "r²SCAN", "starting_structure": "a calculated one from the Open Quantum Materials Database", "slab": {"atoms": 80, "thickness_A": 15.9, "surface_cell": {"a": 5.62, "b": 11.25, "gamma": 90.0}}}, "values": {"surface_energy_J_per_m2": 1.13, "work_function_eV": 2.11, "tensile_surface_stress_averaged_over_directions_N_per_m": 1.6, "outer_atoms_move_out_from_slab_middle_A": {"O": {"least": -0.17, "greatest": 0.13}, "Sr": {"least": -0.43, "greatest": -0.28}}, "moment_within_spheres_of_topmost_atoms_μB": {"Mn": {"least": 3.02, "greatest": 3.85}, "Re": {"least": 0.24, "greatest": 0.69}}, "their_moment_within_spheres_in_the_crystal_μB": {"Mn": 3.87, "Re": 0.4}}, "ground_state": {"method": "r²SCAN", "program": "dft", "energy_above_hull_meV_per_atom": 0, "magnetic_order": "ferrimagnetic"}, "notes_on_the_results": {"notes": ["The final run leaves forces of up to 0.42 eV/Å, so the slab isn't fully relaxed.", "The cut breaks 31.6 Sr–O (2.54 to 3.10 Å) and 6.3 Mn–O (2.07 Å) bonds per nm², besides 6.3 Sr–O (3.17 to 3.21 Å) contacts, for the two new faces together.", "In r²SCAN+U (U = 1.7 eV on Mn) the crystal is a metal. Here it's relaxed and cut without the U, which our slabs keep only for closed shells, or for magnets with a clear gap. The slab's d or f electrons may still have settled in other orbitals than the crystal's, which isn't checked directly.", "Another cut of this face gives 1.1 J/m², as the mean of its two sides.", "Another cut of this face, which the learned potential puts about as low or lower, wasn't calculated to the end or failed a check."]}, "run_times": {"this_property": ["The learned potential PET-OMat, first guess at the structure, which DFT may not use (20 atoms): 7 s on 4 vCPUs (AMD EPYC).", "The learned potential PET-OMat, screening and relaxations of candidate slabs, 3 runs (at most 96 atoms): from 1.9 min (1 face) to 5.8 min (14 faces) on 16 vCPUs (AMD EPYC), summing to 11 min.", "r²SCAN relaxation in a fixed cell, 5 runs (spin-polarised, cell with vacuum): from 2.3 min (40 atoms, 35 k-points, 7 steps) to 19 min (80 atoms, 25 k-points, 17 steps) on 16 vCPUs (AMD EPYC), summing to 42 min.", "r²SCAN single point, 10 runs (spin-polarised): from 64 s (20 atoms, 900 k-points) to 9.5 min (80 atoms, 49 k-points, cell with vacuum) on 16 vCPUs (AMD EPYC), summing to 33 min.", "Together these used 23 vCPU-hours.", "These runs were for 5 cuts of its faces together."]}}